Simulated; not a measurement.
{"formula": "SbSI", "space_group": "Pnma", "property": "relaxed structure and ground state", "method": {"name": "PBE+D3", "program": "dft", "in_general": "The crystal is relaxed with density functional theory in a plane-wave PAW code, using PBE+D3, with spin. That is PBE, a GGA functional, with the D3(BJ) correction for dispersion forces. DFT starts from a learned potential's guess (PET-MAD or PET-OMat) where that lies near the starting structure, and from the starting structure too where the guess goes far. A few collinear magnetic orders are tried wherever a moment survives, and the relaxation keeps the starting symmetry unless such an order lowers it. All this is at 0 K, for perfectly ordered crystals, without zero-point energy, spin–orbit coupling or a Hubbard U.", "caveats": ["Spin–orbit coupling, which is left out, may narrow this gap. In our tests on 207 iodides, pooled over methods from PBE and r²SCAN to hybrids and G₀W₀, it took 0.2 eV off the gap in the median, and up to 0.5."]}, "structure": {"cell": {"a": 8.447, "b": 4.061, "c": 10.106}, "sites": [["Sb", "4c", 0.1252, 0.25, 0.1236], ["S", "4c", 0.3424, 0.25, 0.4516], ["I", "4c", 0.009, 0.25, 0.6706]], "relaxed_in": "PBE+D3", "starting_structure": "a measured one from the Crystallography Open Database", "before_relaxation": {"space_group": "Pnma", "cell": {"a": 8.52, "b": 4.1, "c": 10.13}, "sites": [["Sb", "4c", 0.1189, 0.25, 0.1243], ["S", "4c", 0.3404, 0.25, 0.4502], ["I", "4c", 0.008, 0.25, 0.6724]]}}, "values": {"volume_Å3_per_atom": 28.89, "density_g_per_cm3": 5.38, "formation_energy_eV_per_atom": -0.356, "band_gap_eV": 1.54, "least_direct_gap_eV": 1.62, "magnetic_order": "none"}, "measured": ["Measured at an unlisted temperature: a = 8.520 Å, b = 4.100 Å and c = 10.130 Å (Kikuchi et al., Journal of the Physical Society of Japan 23, 337, 1967; COD 1537520). The relaxed volume is 2.0% smaller. In the measured cell, the relaxed fractional coordinates put every atom within 0.06 Å of its measured place."], "notes_on_the_results": {"notes": ["Relaxed SbSI: space group Pnma, 12 atoms in the primitive cell, 28.89 Å³ per atom, 5.38 g/cm³", "Neighbours: Sb has 3 S (1 at 2.51 and 2 at 2.69 Å) and 4 I (2 at 3.12 and 2 at 3.73 Å) [1 more S at 3.79 Å]. S has 3 Sb (1 at 2.51 and 2 at 2.69 Å). I has 4 Sb (2 at 3.12 and 2 at 3.73 Å, the nearest two 81° apart). The shortest Sb–Sb distance is 3.85 Å.", "The strongest bonds, judged by their lengths, form chains, and the shortest contact between those is S–I at 3.58 Å.", "Formation energy: −0.356 eV per atom, from rhombohedral Sb (space group R-3m), orthorhombic S₈ (space group Fddd) and solid I₂ (space group Cmce).", "Magnetism: no moments survive from a start with parallel spins.", "Band gap (PBE+D3): 1.54 eV, indirect, from a point near k = (0, 0.2, 0) to a point near k = (0.32, 0, 0.44). The least direct gap is 1.62 eV, at a point near k = (0.24, 0, 0.41). Spin–orbit coupling, which is left out, may narrow this gap. In our tests on 207 iodides, pooled over methods from PBE and r²SCAN to hybrids and G₀W₀, it took 0.2 eV off the gap in the median, and up to 0.5. Here k is in the reciprocal axes of the conventional cell."]}, "run_times": {"this_calculation": ["PBE+D3 single point (12 atoms, 36 k-points, spin-polarised): 14 s on 4 vCPUs (Intel Xeon).", "PBE+D3 relaxation (12 atoms, 36 k-points, 13 steps): 76 s on 4 vCPUs (Intel Xeon).", "PBE+D3 relaxation (12 atoms, 120 k-points, 4 steps): 24 s on 16 vCPUs (Intel Xeon).", "PBE+D3 single point with band energies, 4 runs (12 atoms, 36 k-points): from 15 s (bands at 32 k-points) to 24 s (bands at 69 k-points) on 4 vCPUs, summing to 75 s.", "s-dftd3, D3 dispersion energies at several volumes (12 atoms): 1 s on 4 vCPUs (Intel Xeon).", "Together these used 17 vCPU-minutes."]}}